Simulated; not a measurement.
{"series": "Ions by the loss of X from SiHF2X, in the gas", "what_changes": "the ligand X", "about": "These values are gathered from the members' own records, and the series may have further members that aren't given here. A pair of members is compared in the methods that have both. The methods disagree on it if two put it in opposite orders, each by more than any stated margin, and it's otherwise too close to tell if one is within that margin. Signs are counted likewise. A percentage is null where the mean size is within the margin. Agreement between methods doesn't show that they're right.", "quantities": [{"quantity": "the threshold at 0 K of dissociative attachment, with the electron on what is lost, in eV", "methods_and_checks": ["A threshold is the least energy that an electron has to bring for the parts at rest, with no barrier or resonance calculated, and a negative one means that the step gives out energy. Single points in PySCF, in a triple-zeta basis with diffuse functions (quadruple zeta for CCSD(T)), on ωB97X-D3(BJ) structures, with a shared spin–orbit shift and, unless the value is vertical, zero-point energy. A member may never have been made. Each ion has the lowest form that any start reached. Other isomers weren't searched for, and may lie lower. Thresholds of attachment aren't checked against measurements."], "members": [{"member": "e⁻ + SiHF2Cl → SiHF2 + Cl⁻ (X = Cl)", "ωB97M-V": 1.48, "PBE0-D3(BJ)": 1.37, "r²SCAN-D4": 1.34, "B2GP-PLYP-D3(BJ)": 1.42, "CCSD(T)": 1.5}, {"member": "e⁻ + SiHF2Br → SiHF2 + Br⁻ (X = Br)", "ωB97M-V": 0.98, "PBE0-D3(BJ)": 0.88, "r²SCAN-D4": 0.84, "B2GP-PLYP-D3(BJ)": 0.92, "CCSD(T)": 0.96}, {"member": "e⁻ + SiHF2I → SiHF2 + I⁻ (X = I)", "ωB97M-V": 0.41, "PBE0-D3(BJ)": 0.34, "r²SCAN-D4": 0.27, "B2GP-PLYP-D3(BJ)": 0.4, "CCSD(T)": 0.38}], "agreement": {"margin": 0.05, "all methods": {"on_each_member's_sign": {"agree": 3, "disagree": 0}, "on_each_pair's_order": {"agree": 3, "disagree": 0}}, "PBE0-D3(BJ) against ωB97M-V": {"on_each_member's_sign": {"agree": 3, "disagree": 0}, "on_each_pair's_order": {"agree": 3, "disagree": 0}, "mean_difference": -0.0933, "mean_absolute_difference_as_percent_of_the_mean_size": 9.8, "mean_absolute_difference_in_changes_between_members_as_percent_of_their_mean_size": 3.7}, "r²SCAN-D4 against ωB97M-V": {"on_each_member's_sign": {"agree": 3, "disagree": 0}, "on_each_pair's_order": {"agree": 3, "disagree": 0}, "mean_difference": -0.14, "mean_absolute_difference_as_percent_of_the_mean_size": 14.6, "mean_absolute_difference_in_changes_between_members_as_percent_of_their_mean_size": 0.0}, "B2GP-PLYP-D3(BJ) against ωB97M-V": {"on_each_member's_sign": {"agree": 3, "disagree": 0}, "on_each_pair's_order": {"agree": 3, "disagree": 0}, "mean_difference": -0.0433, "mean_absolute_difference_as_percent_of_the_mean_size": 4.5, "mean_absolute_difference_in_changes_between_members_as_percent_of_their_mean_size": 4.7}, "CCSD(T) against ωB97M-V": {"on_each_member's_sign": {"agree": 3, "disagree": 0}, "on_each_pair's_order": {"agree": 3, "disagree": 0}, "mean_difference": -0.01, "mean_absolute_difference_as_percent_of_the_mean_size": 2.4, "mean_absolute_difference_in_changes_between_members_as_percent_of_their_mean_size": 4.7}}}, {"quantity": "the threshold at 0 K of dissociative ionisation, in eV", "methods_and_checks": ["A threshold is the least energy that an electron has to bring for the parts at rest, with no barrier or resonance calculated, and a negative one means that the step gives out energy. Single points in PySCF, in a triple-zeta basis with diffuse functions (quadruple zeta for CCSD(T)), on ωB97X-D3(BJ) structures, with a shared spin–orbit shift and, unless the value is vertical, zero-point energy. A member may never have been made. Each ion has the lowest form that any start reached. Other isomers weren't searched for, and may lie lower. The check that follows covers only the members that are marked as within it. On 16 measured thresholds of dissociative ionisation (of halomethanes, three hydrides and three carbonyls), ωB97M-V is off by a mean of 0.25 eV (2.1%), which passes the limit of 3% that was set beforehand, as do its trends."], "members": [{"member": "e⁻ + SiHF2Cl → SiHF2⁺ + Cl + 2 e⁻ (X = Cl)", "ωB97M-V": 13.33, "PBE0-D3(BJ)": 13.4, "r²SCAN-D4": 13.45, "B2GP-PLYP-D3(BJ)": 13.28, "CCSD(T)": 13.37}, {"member": "e⁻ + SiHF2Br → SiHF2⁺ + Br + 2 e⁻ (X = Br)", "ωB97M-V": 12.48, "PBE0-D3(BJ)": 12.65, "r²SCAN-D4": 12.7, "B2GP-PLYP-D3(BJ)": 12.52, "CCSD(T)": 12.57}, {"member": "e⁻ + SiHF2I → SiHF2⁺ + I + 2 e⁻ (X = I)", "ωB97M-V": 11.6, "PBE0-D3(BJ)": 11.82, "r²SCAN-D4": 11.82, "B2GP-PLYP-D3(BJ)": 11.67, "CCSD(T)": 11.67}], "agreement": {"margin": 0.05, "all methods": {"on_each_member's_sign": {"agree": 3, "disagree": 0}, "on_each_pair's_order": {"agree": 3, "disagree": 0}}, "PBE0-D3(BJ) against ωB97M-V": {"on_each_member's_sign": {"agree": 3, "disagree": 0}, "on_each_pair's_order": {"agree": 3, "disagree": 0}, "mean_difference": 0.153, "mean_absolute_difference_as_percent_of_the_mean_size": 1.2, "mean_absolute_difference_in_changes_between_members_as_percent_of_their_mean_size": 8.7}, "r²SCAN-D4 against ωB97M-V": {"on_each_member's_sign": {"agree": 3, "disagree": 0}, "on_each_pair's_order": {"agree": 3, "disagree": 0}, "mean_difference": 0.187, "mean_absolute_difference_as_percent_of_the_mean_size": 1.5, "mean_absolute_difference_in_changes_between_members_as_percent_of_their_mean_size": 5.8}, "B2GP-PLYP-D3(BJ) against ωB97M-V": {"on_each_member's_sign": {"agree": 3, "disagree": 0}, "on_each_pair's_order": {"agree": 3, "disagree": 0}, "mean_difference": 0.02, "mean_absolute_difference_as_percent_of_the_mean_size": 0.4, "mean_absolute_difference_in_changes_between_members_as_percent_of_their_mean_size": 6.9}, "CCSD(T) against ωB97M-V": {"on_each_member's_sign": {"agree": 3, "disagree": 0}, "on_each_pair's_order": {"agree": 3, "disagree": 0}, "mean_difference": 0.0667, "mean_absolute_difference_as_percent_of_the_mean_size": 0.5, "mean_absolute_difference_in_changes_between_members_as_percent_of_their_mean_size": 2.9}}}, {"quantity": "the threshold at 0 K of dissociative attachment, with the electron on what remains, in eV", "methods_and_checks": ["A threshold is the least energy that an electron has to bring for the parts at rest, with no barrier or resonance calculated, and a negative one means that the step gives out energy. Single points in PySCF, in a triple-zeta basis with diffuse functions (quadruple zeta for CCSD(T)), on ωB97X-D3(BJ) structures, with a shared spin–orbit shift and, unless the value is vertical, zero-point energy. A member may never have been made. Each ion has the lowest form that any start reached. Other isomers weren't searched for, and may lie lower. Thresholds of attachment aren't checked against measurements."], "members": [{"member": "e⁻ + SiHF2Cl → SiHF2⁻ + Cl (X = Cl)", "ωB97M-V": 3.25, "PBE0-D3(BJ)": 3.28, "r²SCAN-D4": 3.39, "B2GP-PLYP-D3(BJ)": 3.32, "CCSD(T)": 3.31}, {"member": "e⁻ + SiHF2Br → SiHF2⁻ + Br (X = Br)", "ωB97M-V": 2.39, "PBE0-D3(BJ)": 2.53, "r²SCAN-D4": 2.65, "B2GP-PLYP-D3(BJ)": 2.55, "CCSD(T)": 2.51}, {"member": "e⁻ + SiHF2I → SiHF2⁻ + I (X = I)", "ωB97M-V": 1.51, "PBE0-D3(BJ)": 1.7, "r²SCAN-D4": 1.76, "B2GP-PLYP-D3(BJ)": 1.71, "CCSD(T)": 1.62}], "agreement": {"margin": 0.05, "all methods": {"on_each_member's_sign": {"agree": 3, "disagree": 0}, "on_each_pair's_order": {"agree": 3, "disagree": 0}}, "PBE0-D3(BJ) against ωB97M-V": {"on_each_member's_sign": {"agree": 3, "disagree": 0}, "on_each_pair's_order": {"agree": 3, "disagree": 0}, "mean_difference": 0.12, "mean_absolute_difference_as_percent_of_the_mean_size": 5.0, "mean_absolute_difference_in_changes_between_members_as_percent_of_their_mean_size": 9.2}, "r²SCAN-D4 against ωB97M-V": {"on_each_member's_sign": {"agree": 3, "disagree": 0}, "on_each_pair's_order": {"agree": 3, "disagree": 0}, "mean_difference": 0.217, "mean_absolute_difference_as_percent_of_the_mean_size": 9.1, "mean_absolute_difference_in_changes_between_members_as_percent_of_their_mean_size": 6.9}, "B2GP-PLYP-D3(BJ) against ωB97M-V": {"on_each_member's_sign": {"agree": 3, "disagree": 0}, "on_each_pair's_order": {"agree": 3, "disagree": 0}, "mean_difference": 0.143, "mean_absolute_difference_as_percent_of_the_mean_size": 6.0, "mean_absolute_difference_in_changes_between_members_as_percent_of_their_mean_size": 7.5}, "CCSD(T) against ωB97M-V": {"on_each_member's_sign": {"agree": 3, "disagree": 0}, "on_each_pair's_order": {"agree": 3, "disagree": 0}, "mean_difference": 0.0967, "mean_absolute_difference_as_percent_of_the_mean_size": 4.1, "mean_absolute_difference_in_changes_between_members_as_percent_of_their_mean_size": 3.4}}}]}